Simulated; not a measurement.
{"formula": "Y2Te3", "space_group": "C2/c", "property": "relaxed structure and formation energy", "method": {"name": "r²SCAN+rVV10", "program": "dft"}, "notes": ["A learned potential took the relaxation's first steps, and DFT finished it. No distortion of lower symmetry was looked for, except any that an order of spins or orbitals brings, so the crystal may be unstable against one.", "The values with spin–orbit coupling rest on a further run, with no atom moved. All the others leave it out.", "The hull is built from a list of measured and predicted phases of these elements, in the same method. Most of those were relaxed by a learned potential and then loosely by DFT, which in a few left the potential's cell as it was.", "In our tests the cohesive energies of 22 transition metals missed by 0.4 eV per atom on average, and a compound carries its elements' errors in proportion.", "A label such as Y1 counts that element's sites, in the structure's order.", "The formation energy is relative to hcp Y (ferromagnetic in r²SCAN+rVV10, unlike the real metal; the moments lower that metal by about 40 meV per Y atom) and trigonal Te.", "Without spin–orbit coupling, a narrow gap in r²SCAN+rVV10 of a compound of Sb, Te, Hg or Tl can be too wide as well as too narrow.", "With spin–orbit coupling a gap in r²SCAN+rVV10 is usually too narrow, so it needn't be nearer the real one than the gap without."], "structure": {"cell": {"a": 7.557, "b": 12.983, "c": 7.489, "beta": 109.49}, "sites": [["Y", "4e", 0, 0.2482, 0.25], ["Y", "4e", 0, 0.5853, 0.25], ["Te", "4c", 0.25, 0.25, 0], ["Te", "8f", 0.2464, 0.4162, 0.4998]], "relaxed_in": "r²SCAN+rVV10", "before_relaxation": {"source": "a calculated one from the Alexandria database", "space_group": "C2/c", "cell": {"a": 7.638, "b": 13.073, "c": 7.521, "beta": 109.57}, "sites": [["Y", "4e", 0, 0.2482, 0.25], ["Y", "4e", 0, 0.5859, 0.25], ["Te", "4c", 0.25, 0.25, 0], ["Te", "8f", 0.2447, 0.4157, 0.5001]]}}, "values": {"formation_energy_eV_per_atom": -1.654, "energy_above_hull_meV_per_atom": 31, "cohesive_energy_eV_per_atom": 4.89, "band_gap_eV": 0.85, "gap_is_direct": false, "least_direct_gap_eV": 1.02, "density_g_per_cm3": 5.38, "volume_Å3_per_atom": 34.63, "magnetic_order": "none", "formation_energy_with_spin_orbit_eV_per_atom": -1.645, "band_gap_with_spin_orbit_eV": 0.57, "least_direct_gap_with_spin_orbit_eV": 0.99, "dimensions_of_bonding": 3, "is_polar": false, "nearest_neighbours_Å": {"Y–Te": 3.05}, "neighbours": {"Y1": "6 Te (2 at 3.06 and 4 at 3.07 Å) [YTe₆ octahedron]", "Y2": "6 Te (4 at 3.05 and 2 at 3.08 Å) [YTe₆ octahedron]", "Te1": "4 Y (2 at 3.05 and 2 at 3.07 Å)", "Te2": "4 Y at 3.05 to 3.08 Å"}, "lowest_mixture_of_other_formulas": [{"formula": "Y5Te7", "space_group": "C2/m", "share_of_atoms": 0.8, "formation_energy_eV_per_atom": -1.649, "structure_is_by_analogy": true}, {"formula": "YTe2", "space_group": "Immm", "share_of_atoms": 0.2, "formation_energy_eV_per_atom": -1.395, "structure_is_from": "Alexandria"}], "energy_above_that_mixture_meV_per_atom": -55}, "notes_on_the_results": {"notes": ["Through its 6 Te, each Y shares edges with 7 Y, and corners with 4 Y (Y–Te–Y 179 to 180°).", "The crystal lies 31 meV per atom above another structure of this formula, one from the Materials Project in space group Fddd. That structure has a formation energy of −1.685 eV per atom and 34.6 Å³ per atom, and is listed with 20 atoms in its primitive cell. On its own mesh of k-points, that structure's gap is 0.9 eV in r²SCAN+rVV10 (a full calculation, which looks between those k-points, may find it up to 1 eV narrower, or closed). The Materials Project or the COD lists a sample in that space group.", "No moments survive from a start with parallel spins.", "The band gap is indirect, from Γ to the zone-boundary point k = (0, 1, 0). The least direct gap lies at the zone-boundary point k = (0, 1, 0). Here k is in the reciprocal axes of the conventional cell."], "on_the_method": {"known_error": "On compounds with a large volume per atom in our tests, it missed measured formation enthalpies by 0.06 eV per atom and volumes by 1.7% on average. Its competing phases and elements may have used any of our builds. Put on one zero, their energies agreed within 0.13 meV per atom in nine of ten, but about one magnetic run in fifty ended in another state."}}, "run_times": {"relaxation_and_ground_state": ["The learned potential PET-MAD, first guess at the structure, which DFT may not use (10 atoms): 14 s on 4 vCPUs (AMD EPYC).", "r²SCAN+rVV10 single point, 2 runs (10 atoms): 12 s (36 k-points) and 23 s (3×3×3 k-mesh, spin-polarised) on 4 vCPUs (Intel Xeon).", "r²SCAN+rVV10 single point (10 atoms, 5×5×5 k-mesh): 8 s on 16 vCPUs (Intel Xeon).", "r²SCAN+rVV10 relaxation (10 atoms, 3×3×3 k-mesh, 6 steps): 10 s on 16 vCPUs (Intel Xeon).", "r²SCAN+rVV10 single point with band energies, 2 runs (10 atoms, 80 k-points): 8 s (bands at 137 k-points) and 17 s (bands at 30 k-points) on 16 vCPUs.", "r²SCAN+rVV10+SOC single point with band energies, 2 runs (10 atoms, 36 k-points): 10 s (bands at 10 k-points) and 14 s (with a search for the band edges over many further k-points) on 16 vCPUs (AMD EPYC).", "Together these used 21 vCPU-minutes."]}}